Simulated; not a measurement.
{"step": "cyclo[CH2CH2CH2CH2CH2]* → cyclo[CH2CH2CH2CH2CH]* + H*", "face": "RuAl(110)", "about": "Part of a network of reactions for the thermal atomic layer deposition of RuAl on itself. The slab was cut from the crystal at rev-vdW-DF2's lattice (a = 2.993 Å), and is 6.3 Å thick, with its lowest 50% of atoms held and Al and Ru outermost. In rev-vdW-DF2 its surface energy is 42% above that of the lowest face that was tried, (100), at chemical potentials midway between those of the film's equilibria with its two neighbouring solids. In rev-vdW-DF2's tests of this slab with Cl, CO and an adatom, a finer k-mesh than the energies' moved an energy of adsorption by up to 0.007 eV (0.4%), a wider cell (where the site was the same) by 0.01 eV (0.6%), and more held layers by 0.05 eV (2.7%), where the percentages are of those energies' mean size. The clean slab has no moment in rev-vdW-DF2, but r²SCAN+rVV10 has a magnetic state that is 1 meV an atom lower, which isn't used.", "method": "Plane-wave PAW DFT in our DFT code. rev-vdW-DF2 made the structures and vibrations, from starts that learned potentials proposed, and r²SCAN+rVV10, optB88-vdW and RPBE are single points on those structures. optB88-vdW is close kin to rev-vdW-DF2, so their agreement shows little, and RPBE has no dispersion, so it binds large fragments too weakly. A star marks what is adsorbed. Each fragment is alone in its cell on a clean face, where a film that grows is crowded and rough. Energies are electronic, with no zero-point energy unless they say so. The slab is Al32Ru32, with its lowest 32 atoms held, in a cell of 1.01 nm² by 25 Å, with a dipole correction. Its k-mesh is 2×2 shifted for structures and 3×3 for energies, which are extrapolated from a Gaussian smearing of 0.2 eV. Each energy had a search for lower electronic states. rev-vdW-DF2's also tested for a magnet, and the other methods have spin only where it found one. Wavenumbers are with the slab held still, so by the reduced mass the stretch of a bond to one of its atoms is too low, by up to about half where that atom is much the lighter. Reactants and products are each at their lowest found, and apart, from runs that aren't among those timed here. Free molecules and solids were relaxed in rev-vdW-DF2 too, in cells and meshes of their own, and each method has one cutoff for them and the slab. Atoms count as bonded within 1.22 times the sum of their covalent radii plus 0.1 Å, and hollows of different stacking aren't told apart.", "search": "The learned potential PET-MAD began 18 scans and 40 guesses with the bonds half made, and refined the lowest, which it also tried at 24 other places. Another learned potential climbed from 32 copies of the lowest tops. DFT tried 3 of the lowest paths, and a lower one may exist. Moves between sites and conformers are taken to be faster than the step. One calculator jumped between all these structures, which is the likely cause of any warning on its trajectory's energy.", "known_errors": ["Against 15 barriers of small molecules on Ru, Rh, Ir and NiAl, derived from measurements (three are those of functionals that match molecular beams, one of them RPBE), the mean absolute error was 0.41 eV (46% of the mean size) in rev-vdW-DF2, 0.50 (55%) in r²SCAN+rVV10, 0.35 (39%) in optB88-vdW and 0.16 (18%) in RPBE. On average rev-vdW-DF2 put the 7 from the gas 0.56 eV (77%) too low, the 5 splittings on the surface 0.29 eV (31%) too low and the 3 recombinations 0.28 eV (22%) too high. In rev-vdW-DF2, 29 differences between them of over 0.2 eV (0.87 on average) were 58% off, and 86% had the right sign. So rev-vdW-DF2 missed our pass mark (0.2 eV and 25%, with differences under 50% off and 85% right in sign). RPBE met it. Trends between faces are barely tested. No measured case had a halogen, a precursor or a large ligand, or was on Mo or a silicide.", "A random 162 steps were searched again on PET-MAD alone, about three times as hard and from another seed. In rev-vdW-DF2 its top was over 0.1 eV lower (about 14% of a typical barrier) in 24, and that much higher in 11. Only 10 of the lower ones were converged saddles that lead to the products, and those were at most 0.5 eV lower.", "As a test of the program alone, VASP made r²SCAN+rVV10 single points on the same structures for 1099 steps of smaller fragments without spin. Its barriers differed from our DFT code's by a mean 0.004 eV (0.6% of their mean size), and by at most 0.03."], "outcome": "The top is a saddle that was converged on DFT's forces, with a negative curvature along its mode. DFT relaxations from its two sides gave the structures before and after it. Those could stop at 0.05 eV/Å, so either may be a shelf and no true minimum.", "top_above_the_reactants_eV": {"rev-vdW-DF2": 0.69, "r²SCAN+rVV10": 0.68, "optB88-vdW": 0.8, "RPBE": 0.9, "range": "0.22 eV, 29% of their mean size (0.12 eV without RPBE)"}, "top_above_the_free_molecule_eV": {"rev-vdW-DF2": -0.04, "r²SCAN+rVV10": -0.14, "optB88-vdW": 0.01, "RPBE": 1.07, "range": "1.21 eV, 384% of their mean size (0.15 eV without RPBE)", "signs": "differ, but only by RPBE's"}, "reaction_energy_eV": {"rev-vdW-DF2": -0.19, "r²SCAN+rVV10": -0.4, "optB88-vdW": 0.03, "RPBE": 0.15, "range": "0.55 eV, 286% of their mean size (0.43 eV without RPBE)", "signs": "differ, but only by RPBE's"}, "rates": {"about": "By transition-state theory, at kT/h over the highest in free energy of the top and the two sides, with no tunnelling, diffusion or count of equivalent paths. Where two fragments meet, a constant is per site, and is to be multiplied by both coverages. The adsorbate's atoms vibrate harmonically on a rigid slab, with imaginary modes and those under 50 cm⁻¹ raised to that, which understates the entropy of what is loosely bound.", "°C": [200, 300, 400], "forward": {"rev-vdW-DF2_zero_point_change_to_the_top_eV": -0.14, "rev-vdW-DF2_prefactor_over_the_top_at_300_°C_per_s": "3.1e+12", "log10_rate_constant_per_s": {"rev-vdW-DF2": [6.6, 7.6, 8.4], "r²SCAN+rVV10": [6.7, 7.8, 8.5], "optB88-vdW": [5.5, 6.7, 7.6], "RPBE": [4.4, 5.8, 6.9], "range": [2.3, 2.0, 1.6], "range_without_RPBE": [1.2, 1.1, 0.9]}}, "backward": {"rev-vdW-DF2_zero_point_change_to_the_top_eV": 0.03, "rev-vdW-DF2_prefactor_over_the_top_at_300_°C_per_s": "4.0e+13", "log10_rate_constant_per_s": {"rev-vdW-DF2": [3.8, 5.6, 6.8], "r²SCAN+rVV10": [1.7, 3.9, 5.4], "optB88-vdW": [5.0, 6.6, 7.7], "RPBE": [5.2, 6.7, 7.8], "range": [3.5, 2.8, 2.4], "range_without_RPBE": [3.3, 2.7, 2.3]}}, "from_the_gas": {"about": "Of an ideal gas that is trapped at every collision, and then either leaves or takes this step, on 15 sites a nm².", "collisions_per_site_and_s_at_10_Pa": [9600.0, 8800.0, 8100.0], "log10_chance_per_collision": {"rev-vdW-DF2": [-2.3, -2.5, -2.6], "r²SCAN+rVV10": [-1.2, -1.6, -1.8], "optB88-vdW": [-2.8, -2.9, -3.0], "RPBE": [-14.1, -12.3, -10.9], "range": [12.9, 10.7, 9.1], "range_without_RPBE": [1.6, 1.3, 1.2]}}}, "in_rev-vdW-DF2": {"apart": {"cyclo[CH2CH2CH2CH2CH2]*": "no bond to the slab", "cyclo[CH2CH2CH2CH2CH]*": "C to 2 Ru; H to 1 Ru (×2); C to 1 Ru", "H*": "H to 2 Ru"}, "along_the_path": {"before": {"eV_against_the_top_on_the_structures_mesh": -0.7, "parting_C4–H6_Å": 1.14, "bonded": "no bond to the slab"}, "top": {"eV_against_the_top_on_the_structures_mesh": 0.0, "parting_C4–H6_Å": 1.61, "bonded": "C to 1 Ru; H to 1 Ru"}, "after": {"eV_against_the_top_on_the_structures_mesh": -0.61, "parting_C4–H6_Å": 2.94, "bonded": "C to 2 Ru; H to 1 Ru; H to 2 Ru"}}, "at_the_top": {"bonds_to_the_slab_Å": {"C4–Ru(s)": [2.37], "H6–Ru(s)": [1.69]}, "own_bonds_Å": {"C1–C4": 1.53, "C4–C7": 1.53, "C7–C10": 1.56, "C1–C13": 1.53, "C10–C13": 1.54}, "bader_charge_e": -0.23, "bader_charges_e": {"C1": 0.04, "C4": -0.15, "C7": 0.02, "C10": 0.03, "C13": 0.02}, "work_function_eV": {"clean": 4.91, "with_it": 4.28}, "d_band_centre_of_the_bonded_atoms_when_clean_eV": -0.83, "largest_move_of_a_slab_atom_Å": 0.16, "wavenumbers_cm-1": "879i 46 65 78 113 173 195 259 390 538 588 657 736 806 859 868 878 894 949 975 1022 1032 1113 1127 1154 1180 1221 1224 1250 1282 1289 1394 1417 1425 1446 1737 2577 2887 2891 2925 2947 2954 2982 2996 3009", "structure_Å": "C1 0.00 0.00 3.17; H2 0.07 0.41 4.19; H3 -0.85 0.50 2.68; C4 1.35 0.22 2.48; H5 1.73 1.24 2.56; H6 0.92 -0.67 1.20; C7 2.25 -0.84 3.13; H8 2.73 -0.39 4.02; H9 3.07 -1.18 2.48; C10 1.31 -2.01 3.56; H11 1.41 -2.21 4.63; H12 1.55 -2.94 3.03; C13 -0.12 -1.52 3.24; H14 -0.89 -1.88 3.95; H15 -0.46 -1.92 2.24; Ru(s) 1.41 0.55 0.13"}}, "notes": ["In RPBE the reactant lies above the free molecule at this structure, so that method's rates here mean little.", "No barrier was sought between the gas and its adsorbed state."], "run_times": ["a search for a fragment's poses with the learned potential PET-MAD (79 atoms): 715 s on 16 vCPUs (Intel Xeon).", "a search for a step's saddles with the learned potential PET-MAD (79 atoms): 1,069 s on 16 vCPUs (AMD EPYC).", "rev-vdW-DF2 search for a saddle and its ends in our DFT code, with the learned potential PET-MAD choosing the steps (79 atoms): 3,569 s on 16 vCPUs (Intel Xeon).", "rev-vdW-DF2 relaxation of a slab in our DFT code (64 atoms): 22 s on 16 vCPUs (AMD EPYC).", "rev-vdW-DF2 single point on a slab in our DFT code, with a search for lower electronic states, 3 runs (64 to 79 atoms): 15 to 615 s each on 16 vCPUs (AMD EPYC, Intel Xeon).", "r²SCAN+rVV10 single point on a slab in our DFT code, with a search for lower electronic states, 2 runs (64 to 79 atoms): 102 to 202 s each on 16 vCPUs (AMD EPYC, Intel Xeon).", "optB88-vdW single point on a slab in our DFT code, with a search for lower electronic states, 2 runs (64 to 79 atoms): 29 to 51 s each on 16 vCPUs (AMD EPYC, Intel Xeon).", "RPBE single point on a slab in our DFT code, with a search for lower electronic states, 2 runs (64 to 79 atoms): 24 to 34 s each on 16 vCPUs (AMD EPYC).", "searches for saddles and their ends with a learned potential, and not DFT (79 atoms): 25 s on one shared H100.", "rev-vdW-DF2 force constants of an adsorbate by finite differences in our DFT code, 3 runs (79 atoms): 305 to 537 s each on 16 vCPUs (AMD EPYC)."]}